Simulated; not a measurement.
{"formula": "SrCa2P", "space_group": "R-3m", "property": "magnetic ground state among collinear orders", "method": {"name": "r²SCAN+rVV10", "program": "dft", "known_error": "On metals with no moment on V to Ni or in an f shell in our tests, it told rightly whether a magnet has a net moment or is an antiferromagnet in 4 of 7, gave moments to 7 of 18 that have no magnetic order, and made weak magnets' moments several times too large. Its competing phases and elements may have used any of our builds. Put on one zero, their energies agreed within 0.13 meV per atom in nine of ten, but about one magnetic run in fifty ended in another state."}, "notes": ["The moments are spins alone, and a site's is that within a sphere whose radius is about 0.4 of its atom's shortest bond."], "caution": "Some of these results are doubtful; see the notes after them.", "structure": {"cell": {"a": 4.235, "c": 30.558}, "sites": [["Sr", "3a", 0, 0, 0], ["Ca", "6c", 0, 0, 0.2135], ["P", "3b", 0, 0, 0.5]], "relaxed_in": "r²SCAN+rVV10", "starting_structure": "a calculated one from the Alexandria database"}, "values": {"magnetic_order": "ferromagnetic", "kind_of_order_is_decided_in_this_method": false, "net_moment_μB_per_formula_unit": 0.85, "magnetisation_T": 0.063, "site_moments_μB": {"Sr": 0.09, "Ca": 0.04, "P": 0.06}, "spin_polarisation_at_fermi_level_percent": -4, "list_of_orders": [{"order": "parallel spins", "energy_meV_per_magnetic_atom": 0}, {"order": "no moments", "energy_meV_per_magnetic_atom": 16.6}]}, "ground_state": {"method": "r²SCAN+rVV10", "program": "dft", "energy_above_hull_meV_per_atom": 114}, "notes_on_the_results": {"notes": ["By their coarse meshes of k-points, the list's energies can be several meV off.", "The polarisation is averaged over about 0.1 eV, and is negative since it favours the minority spin.", "The magnetic order is undecided, since no order with opposed spins was tried. The values are for parallel spins. DFT often gives a metal weak moments that the real one lacks, so this one's may not be real.", "This is the lowest state found from two collinear starts. The list's distances and energies, per Sr or P atom, are from rougher runs with fewer k-points, on the structure relaxed from parallel spins. With the two compared states relaxed and with the full k-points, the best other state lies 11.4 meV per Sr or P atom higher. Most of the moment lies outside the spheres of the atoms that count as magnetic, so these energies aren't couplings between those atoms' spins."]}}